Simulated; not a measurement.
{"material": "amorphous Si₀.₉Be₀.₁O₁.₉ on GaN", "family": "amorphous insulators on GaN and silicon carbide", "design": {"channel": "GaN", "host": "Si", "guest": "Be", "share": 0.1, "nitrogen": 0}, "what": "one periodic stack of amorphous Si₀.₉Be₀.₁O₁.₉ and GaN(0001), with two interfaces", "formula": "Be4Ga120H18N120O89Si38", "method": "Quenched from the melt with the learned potential PET-MAD, and partly relaxed in r²SCAN with the channel's inner planes held. The barriers use this stack's line-up, HSE06 edges for the channel, and dielectric-dependent PBE0 edges for the vibrating glass. The channel is two mirrored halves, whose backs are capped with hydrogen and face each other across a gap.", "check_against_measurements": {"summary": "Barriers for holes were compared with 18 photoemission values from three groups, mostly of simple oxides on GaN. A change of insulator within one group's values was 0.63 eV off, against 1.03 eV for predicting no change, but among the metal oxides alone it was hardly better than predicting no change. Barriers for electrons failed the same check (1.6 eV off, no better than no change), and oxynitrides, the interface's own dipole and the other properties are unchecked.", "properties": {"barrier for holes": {"bar": "missed, with an error in a change of 0.63 eV, where 0.5 was allowed and predicting no change gives 1.03", "least_change_taken_as_resolved": "0.65 eV"}}, "failed": {"barrier for electrons": "an error in a change of 1.63 eV, against a bar of 0.50 and 1.60 for predicting no change"}}, "caveats": ["The hybrid's gaps of these glasses can miss those of real films by about 2 eV either way. Silica's is 9.9 eV against a measured 8.9 (Afanas'ev and Stesmans, 2000), and MgO's barriers on GaN are 2.3 eV for holes and 0.1 for electrons, against a measured 1.2 and 2.8 (Supardan and colleagues, 2019)."], "caution": "Some of these results are doubtful; see the notes after them.", "against_photoemission": "This very pair wasn't compared. In the check's SiO₂ on GaN, the barrier for holes is within 0.1 eV of the median of 2 series of measurements (whose values span 1.2 eV). This design may miss by another amount.", "quench_ps": 13.8, "barriers_ev": {"electrons": 3.264, "holes": 3.093}, "r2scan_gap_at_one_k_point_ev": 2.425, "largest_force_left_ev_angstrom": 0.029, "structure_from_learned_potential": {"lattice_angstrom": [[9.567, 5.524, 0.0], [-9.567, 5.524, 0.0], [0.0, 0.0, 46.476]], "sites_fractional": [["Ga", 0.0064, 0.5003, 0.6037], ["Ga", 0.1609, 0.8287, 0.6039], ["Ga", 1.0, 0.9997, 0.6028], ["Ga", 0.1687, 0.3393, 0.606], ["Ga", 0.3308, 0.6807, 0.6027], ["Ga", 0.3314, 0.1665, 0.6049], ["Ga", 0.4999, 0.5065, 0.6027], ["Ga", 0.6658, 0.8341, 0.6034], ["Ga", 0.497, 0.9944, 0.6068], ["Ga", 0.6657, 0.3317, 0.5964], ["Ga", 0.8311, 0.6701, 0.602], ["Ga", 0.8355, 0.1685, 0.6027], ["N", 0.1615, 0.667, 0.5878], ["N", 0.3328, 0.0018, 0.5924], ["N", 0.1695, 0.1711, 0.5908], ["N", 0.3319, 0.5093, 0.5909], ["N", 0.5036, 0.8389, 0.5887], ["N", 0.4975, 0.3327, 0.5901], ["N", 0.6637, 0.6678, 0.5888], ["N", 0.8328, 0.0007, 0.5899], ["N", 0.6653, 0.1651, 0.589], ["N", 0.8351, 0.5, 0.5911], ["N", 0.9986, 0.8341, 0.5875], ["N", 0.0028, 0.3324, 0.5896], ["Ga", 0.1663, 0.6672, 0.5471], ["Ga", 0.3334, 0.9999, 0.5491], ["Ga", 0.1668, 0.1673, 0.5485], ["Ga", 0.3321, 0.5015, 0.5485], ["Ga", 0.5006, 0.8343, 0.5477], ["Ga", 0.4977, 0.3328, 0.5472], ["Ga", 0.6663, 0.6675, 0.5474], ["Ga", 0.8333, 0.9995, 0.548], ["Ga", 0.6662, 0.164, 0.5472], ["Ga", 0.8361, 0.502, 0.5475], ["Ga", 0.0007, 0.834, 0.5471], ["Ga", 0.0011, 0.3331, 0.548], ["N", 0.0, 0.5, 0.534], ["N", 0.1667, 0.8333, 0.534], ["N", 0.0, 0.0, 0.534], ["N", 0.1667, 0.3333, 0.534], ["N", 0.3333, 0.6667, 0.534], ["N", 0.3333, 0.1667, 0.534], ["N", 0.5, 0.5, 0.534], ["N", 0.6667, 0.8333, 0.534], ["N", 0.5, 0.0, 0.534], ["N", 0.6667, 0.3333, 0.534], ["N", 0.8333, 0.6667, 0.534], ["N", 0.8333, 0.1667, 0.534], ["Ga", 0.0, 0.5, 0.4919], ["Ga", 0.1667, 0.8333, 0.4919], ["Ga", 0.0, 0.0, 0.4919], ["Ga", 0.1667, 0.3333, 0.4919], ["Ga", 0.3333, 0.6667, 0.4919], ["Ga", 0.3333, 0.1667, 0.4919], ["Ga", 0.5, 0.5, 0.4919], ["Ga", 0.6667, 0.8333, 0.4919], ["Ga", 0.5, 0.0, 0.4919], ["Ga", 0.6667, 0.3333, 0.4919], ["Ga", 0.8333, 0.6667, 0.4919], ["Ga", 0.8333, 0.1667, 0.4919], ["N", 0.1667, 0.6667, 0.4782], ["N", 0.3333, 1.0, 0.4782], ["N", 0.1667, 0.1667, 0.4782], ["N", 0.3333, 0.5, 0.4782], ["N", 0.5, 0.8333, 0.4782], ["N", 0.5, 0.3333, 0.4782], ["N", 0.6667, 0.6667, 0.4782], ["N", 0.8333, 1.0, 0.4782], ["N", 0.6667, 0.1667, 0.4782], ["N", 0.8333, 0.5, 0.4782], ["N", 0.0, 0.8333, 0.4782], ["N", 1.0, 0.3333, 0.4782], ["Ga", 0.1667, 0.6667, 0.4361], ["Ga", 0.3333, 1.0, 0.4361], ["Ga", 0.1667, 0.1667, 0.4361], ["Ga", 0.3333, 0.5, 0.4361], ["Ga", 0.5, 0.8333, 0.4361], ["Ga", 0.5, 0.3333, 0.4361], ["Ga", 0.6667, 0.6667, 0.4361], ["Ga", 0.8333, 1.0, 0.4361], ["Ga", 0.6667, 0.1667, 0.4361], ["Ga", 0.8333, 0.5, 0.4361], ["Ga", 0.0, 0.8333, 0.4361], ["Ga", 1.0, 0.3333, 0.4361], ["N", 0.0, 0.5, 0.4223], ["N", 0.1667, 0.8333, 0.4223], ["N", 0.0, 0.0, 0.4223], ["N", 0.1667, 0.3333, 0.4223], ["N", 0.3333, 0.6667, 0.4223], ["N", 0.3333, 0.1667, 0.4223], ["N", 0.5, 0.5, 0.4223], ["N", 0.6667, 0.8333, 0.4223], ["N", 0.5, 0.0, 0.4223], ["N", 0.6667, 0.3333, 0.4223], ["N", 0.8333, 0.6667, 0.4223], ["N", 0.8333, 0.1667, 0.4223], ["Ga", 0.0, 0.5, 0.3802], ["Ga", 0.1667, 0.8333, 0.3802], ["Ga", 0.0, 0.0, 0.3802], ["Ga", 0.1667, 0.3333, 0.3802], ["Ga", 0.3333, 0.6667, 0.3802], ["Ga", 0.3333, 0.1667, 0.3802], ["Ga", 0.5, 0.5, 0.3802], ["Ga", 0.6667, 0.8333, 0.3802], ["Ga", 0.5, 0.0, 0.3802], ["Ga", 0.6667, 0.3333, 0.3802], ["Ga", 0.8333, 0.6667, 0.3802], ["Ga", 0.8333, 0.1667, 0.3802], ["N", 0.1667, 0.6667, 0.3664], ["N", 0.3333, 1.0, 0.3664], ["N", 0.1667, 0.1667, 0.3664], ["N", 0.3333, 0.5, 0.3664], ["N", 0.5, 0.8333, 0.3664], ["N", 0.5, 0.3333, 0.3664], ["N", 0.6667, 0.6667, 0.3664], ["N", 0.8333, 1.0, 0.3664], ["N", 0.6667, 0.1667, 0.3664], ["N", 0.8333, 0.5, 0.3664], ["N", 0.0, 0.8333, 0.3664], ["N", 1.0, 0.3333, 0.3664], ["H", 0.3333, 1.0, 0.3445], ["H", 0.1667, 0.1667, 0.3445], ["H", 0.3333, 0.5, 0.3445], ["H", 0.5, 0.8333, 0.3445], ["H", 0.6667, 0.6667, 0.3445], ["H", 0.6667, 0.1667, 0.3445], ["H", 0.8333, 0.5, 0.3445], ["H", 0.0, 0.8333, 0.3445], ["H", 1.0, 0.3333, 0.3445], ["Ga", 0.995, 0.5077, 0.0002], ["Ga", 0.1684, 0.8358, 0.0022], ["Ga", 0.9886, 0.9877, 0.0002], ["Ga", 0.1733, 0.3379, 0.9995], ["Ga", 0.3291, 0.665, 0.0005], ["Ga", 0.3357, 0.1684, 0.0016], ["Ga", 0.5065, 0.5022, 0.9986], ["Ga", 0.6692, 0.8382, 0.9985], ["Ga", 0.5013, 0.0014, 0.0002], ["Ga", 0.668, 0.3364, 1.0], ["Ga", 0.8443, 0.6753, 0.9994], ["Ga", 0.8329, 0.1696, 0.0019], ["N", 0.1641, 0.6673, 0.0147], ["N", 0.3359, 0.9999, 0.0146], ["N", 0.1605, 0.1618, 0.0119], ["N", 0.3405, 0.5041, 0.014], ["N", 0.4985, 0.8316, 0.0131], ["N", 0.5016, 0.3351, 0.0141], ["N", 0.673, 0.6734, 0.0124], ["N", 0.8331, 0.0046, 0.014], ["N", 0.6668, 0.1684, 0.0144], ["N", 0.8293, 0.5008, 0.0154], ["N", 0.0064, 0.8381, 0.0161], ["N", 0.0026, 0.3374, 0.0127], ["Ga", 0.1661, 0.6665, 0.0563], ["Ga", 0.3339, 0.9997, 0.0562], ["Ga", 0.1652, 0.1655, 0.0551], ["Ga", 0.3353, 0.501, 0.0557], ["Ga", 0.5, 0.8329, 0.0553], ["Ga", 0.5012, 0.3344, 0.0558], ["Ga", 0.6678, 0.6677, 0.0548], ["Ga", 0.8331, 0.0001, 0.0561], ["Ga", 0.6664, 0.1672, 0.0561], ["Ga", 0.8328, 0.5002, 0.0562], ["Ga", 0.0004, 0.8334, 0.0569], ["Ga", 0.0008, 0.3343, 0.0554], ["N", 0.0, 0.5, 0.0697], ["N", 0.1667, 0.8333, 0.0697], ["N", 0.0, 0.0, 0.0697], ["N", 0.1667, 0.3333, 0.0697], ["N", 0.3333, 0.6667, 0.0697], ["N", 0.3333, 0.1667, 0.0697], ["N", 0.5, 0.5, 0.0697], ["N", 0.6667, 0.8333, 0.0697], ["N", 0.5, 0.0, 0.0697], ["N", 0.6667, 0.3333, 0.0697], ["N", 0.8333, 0.6667, 0.0697], ["N", 0.8333, 0.1667, 0.0697], ["Ga", 0.0, 0.5, 0.1118], ["Ga", 0.1667, 0.8333, 0.1118], ["Ga", 0.0, 0.0, 0.1118], ["Ga", 0.1667, 0.3333, 0.1118], ["Ga", 0.3333, 0.6667, 0.1118], ["Ga", 0.3333, 0.1667, 0.1118], ["Ga", 0.5, 0.5, 0.1118], ["Ga", 0.6667, 0.8333, 0.1118], ["Ga", 0.5, 0.0, 0.1118], ["Ga", 0.6667, 0.3333, 0.1118], ["Ga", 0.8333, 0.6667, 0.1118], ["Ga", 0.8333, 0.1667, 0.1118], ["N", 0.1667, 0.6667, 0.1255], ["N", 0.3333, 1.0, 0.1255], ["N", 0.1667, 0.1667, 0.1255], ["N", 0.3333, 0.5, 0.1255], ["N", 0.5, 0.8333, 0.1255], ["N", 0.5, 0.3333, 0.1255], ["N", 0.6667, 0.6667, 0.1255], ["N", 0.8333, 1.0, 0.1255], ["N", 0.6667, 0.1667, 0.1255], ["N", 0.8333, 0.5, 0.1255], ["N", 0.0, 0.8333, 0.1255], ["N", 1.0, 0.3333, 0.1255], ["Ga", 0.1667, 0.6667, 0.1676], ["Ga", 0.3333, 1.0, 0.1676], ["Ga", 0.1667, 0.1667, 0.1676], ["Ga", 0.3333, 0.5, 0.1676], ["Ga", 0.5, 0.8333, 0.1676], ["Ga", 0.5, 0.3333, 0.1676], ["Ga", 0.6667, 0.6667, 0.1676], ["Ga", 0.8333, 1.0, 0.1676], ["Ga", 0.6667, 0.1667, 0.1676], ["Ga", 0.8333, 0.5, 0.1676], ["Ga", 0.0, 0.8333, 0.1676], ["Ga", 1.0, 0.3333, 0.1676], ["N", 0.0, 0.5, 0.1814], ["N", 0.1667, 0.8333, 0.1814], ["N", 0.0, 0.0, 0.1814], ["N", 0.1667, 0.3333, 0.1814], ["N", 0.3333, 0.6667, 0.1814], ["N", 0.3333, 0.1667, 0.1814], ["N", 0.5, 0.5, 0.1814], ["N", 0.6667, 0.8333, 0.1814], ["N", 0.5, 0.0, 0.1814], ["N", 0.6667, 0.3333, 0.1814], ["N", 0.8333, 0.6667, 0.1814], ["N", 0.8333, 0.1667, 0.1814], ["Ga", 0.0, 0.5, 0.2235], ["Ga", 0.1667, 0.8333, 0.2235], ["Ga", 0.0, 0.0, 0.2235], ["Ga", 0.1667, 0.3333, 0.2235], ["Ga", 0.3333, 0.6667, 0.2235], ["Ga", 0.3333, 0.1667, 0.2235], ["Ga", 0.5, 0.5, 0.2235], ["Ga", 0.6667, 0.8333, 0.2235], ["Ga", 0.5, 0.0, 0.2235], ["Ga", 0.6667, 0.3333, 0.2235], ["Ga", 0.8333, 0.6667, 0.2235], ["Ga", 0.8333, 0.1667, 0.2235], ["N", 0.1667, 0.6667, 0.2373], ["N", 0.3333, 1.0, 0.2373], ["N", 0.1667, 0.1667, 0.2373], ["N", 0.3333, 0.5, 0.2373], ["N", 0.5, 0.8333, 0.2373], ["N", 0.5, 0.3333, 0.2373], ["N", 0.6667, 0.6667, 0.2373], ["N", 0.8333, 1.0, 0.2373], ["N", 0.6667, 0.1667, 0.2373], ["N", 0.8333, 0.5, 0.2373], ["N", 0.0, 0.8333, 0.2373], ["N", 1.0, 0.3333, 0.2373], ["H", 0.3333, 1.0, 0.2592], ["H", 0.1667, 0.1667, 0.2592], ["H", 0.3333, 0.5, 0.2592], ["H", 0.5, 0.8333, 0.2592], ["H", 0.6667, 0.6667, 0.2592], ["H", 0.6667, 0.1667, 0.2592], ["H", 0.8333, 0.5, 0.2592], ["H", 0.0, 0.8333, 0.2592], ["H", 1.0, 0.3333, 0.2592], ["O", 0.0377, 0.382, 0.8117], ["Si", 0.6605, 0.7593, 0.7301], ["Si", 0.7015, 0.1422, 0.6607], ["O", 0.4904, 0.4795, 0.641], ["Si", 0.3097, 0.8121, 0.6671], ["Si", 0.8418, 0.3301, 0.9467], ["O", 0.522, 0.6785, 0.7491], ["O", 0.0195, 0.585, 0.7861], ["O", 0.2491, 0.6008, 0.7872], ["Be", 0.1144, 0.1306, 0.7954], ["Si", 0.0772, 0.1656, 0.85], ["O", 0.0102, 0.9209, 0.7363], ["O", 0.885, 0.8595, 0.9686], ["O", 0.3344, 0.7993, 0.633], ["O", 0.7937, 0.1723, 0.8708], ["O", 0.0486, 0.4082, 0.7538], ["O", 0.4506, 0.2918, 0.7906], ["O", 0.8219, 0.696, 0.64], ["O", 0.6787, 0.7063, 0.9248], ["Si", 0.2433, 0.3922, 0.9289], ["Si", 0.2791, 0.0385, 0.9422], ["O", 0.7865, 0.7662, 0.8291], ["Si", 0.4155, 0.6586, 0.7755], ["Si", 0.328, 0.1049, 0.6809], ["O", 0.5253, 0.0629, 0.8712], ["O", 0.9729, 0.7767, 0.7757], ["O", 0.5577, 0.0682, 0.6434], ["O", 0.3927, 0.0361, 0.7692], ["Si", 0.8301, 0.3309, 0.8781], ["O", 0.9743, 0.9916, 0.7923], ["Si", 0.229, 0.9048, 0.8324], ["O", 0.0408, 0.418, 0.696], ["O", 0.6268, 0.5577, 0.7929], ["O", 0.3686, 0.0391, 0.9151], ["Si", 0.8555, 0.9262, 0.8172], ["O", 0.4715, 0.7283, 0.8114], ["Si", 0.8107, 0.0516, 0.7132], ["O", 0.1153, 0.2474, 0.9168], ["O", 0.6761, 0.8902, 0.9601], ["O", 0.0043, 0.4456, 0.9587], ["Si", 0.5924, 0.8379, 0.6739], ["O", 0.3515, 0.2008, 0.6502], ["O", 0.5047, 0.4109, 0.7421], ["O", 0.5709, 0.5051, 0.9622], ["Be", 0.0508, 0.9495, 0.7686], ["O", 0.9383, 0.774, 0.9225], ["O", 0.435, 0.2385, 0.8746], ["Si", 0.0887, 0.4375, 0.8452], ["O", 0.1915, 0.4974, 0.9168], ["O", 0.1975, 0.103, 0.7713], ["O", 0.178, 0.6816, 0.6823], ["O", 0.067, 0.7957, 0.8269], ["O", 0.0761, 0.4997, 0.6393], ["O", 0.968, 0.8269, 0.6865], ["O", 0.8959, 0.9806, 0.9165], ["Si", 0.7753, 0.4233, 0.6934], ["Si", 0.4185, 0.9234, 0.7859], ["O", 0.2738, 0.6572, 0.963], ["Si", 0.0614, 0.0877, 0.9094], ["O", 0.2976, 0.0562, 0.8178], ["O", 0.2238, 0.5883, 0.8443], ["O", 0.6454, 0.9963, 0.9116], ["O", 0.7134, 0.2651, 0.6809], ["Be", 0.9028, 0.7668, 0.746], ["Si", 0.5848, 0.3881, 0.8746], ["O", 0.9998, 0.9745, 0.6412], ["O", 0.1104, 0.09, 0.8765], ["O", 0.6518, 0.4584, 0.6955], ["Si", 0.0371, 0.746, 0.943], ["Si", 0.0845, 0.4851, 0.7844], ["O", 0.6194, 0.9064, 0.8549], ["O", 0.1863, 0.0832, 0.6951], ["O", 0.9021, 0.5286, 0.6729], ["Si", 0.341, 0.1302, 0.7865], ["O", 0.7572, 0.6957, 0.7372], ["Si", 0.3542, 0.3606, 0.6567], ["O", 0.4417, 0.8112, 0.6825], ["Si", 0.7039, 0.5961, 0.8238], ["Si", 0.8339, 0.832, 0.9344], ["O", 0.2095, 0.3354, 0.6442], ["Si", 0.5925, 0.8914, 0.8205], ["Si", 0.951, 0.3668, 0.7254], ["O", 0.6966, 0.0173, 0.685], ["O", 0.807, 0.1675, 0.9566], ["Si", 0.1511, 0.5729, 0.9406], ["O", 0.4494, 0.2038, 0.7035], ["O", 0.7298, 0.3545, 0.9626], ["O", 0.6009, 0.5019, 0.8498], ["O", 0.2623, 0.943, 0.8657], ["O", 0.4207, 0.8125, 0.7647], ["O", 0.1721, 0.2076, 0.822], ["O", 0.6211, 0.4599, 0.906], ["Si", 0.4904, 0.4409, 0.7757], ["O", 0.9417, 0.0531, 0.6986], ["O", 0.1837, 0.8804, 0.959], ["Si", 0.0522, 0.5323, 0.6716], ["O", 0.0998, 0.6677, 0.9243], ["O", 0.9661, 0.448, 0.8621], ["O", 0.844, 0.4283, 0.7251], ["O", 0.3013, 0.8297, 0.813], ["O", 0.5511, 0.0023, 0.8073], ["O", 0.6322, 0.8351, 0.6418], ["Si", 0.6484, 0.0311, 0.8778], ["Si", 0.6546, 0.0106, 0.9463], ["O", 0.8474, 0.3463, 0.9128], ["O", 0.8334, 0.5694, 0.8192], ["O", 0.6321, 0.7502, 0.6955], ["O", 0.1459, 0.0431, 0.9304], ["O", 0.4048, 0.4677, 0.9182], ["O", 0.3776, 0.49, 0.7805], ["O", 0.7036, 0.3502, 0.8674], ["O", 0.3679, 0.1613, 0.9637], ["O", 0.0971, 0.7981, 0.6409], ["O", 0.5266, 0.0162, 0.9609], ["O", 0.9598, 0.6544, 0.9712], ["O", 0.2371, 0.3717, 0.963], ["Be", 0.3021, 0.677, 0.8193], ["O", 0.8374, 0.1902, 0.6417], ["Si", 0.0285, 0.9728, 0.7033], ["Si", 0.3947, 0.0766, 0.8813], ["Si", 0.4968, 0.3682, 0.7091], ["O", 0.7316, 0.9288, 0.7361], ["O", 0.9178, 0.0409, 0.8424], ["O", 0.0939, 0.3109, 0.8615], ["Si", 0.969, 0.8204, 0.6515], ["Si", 0.9722, 0.6809, 0.8024], ["O", 0.7263, 0.9259, 0.8017], ["Si", 0.5682, 0.5365, 0.9287], ["O", 0.8522, 0.1986, 0.7267], ["O", 0.3816, 0.3883, 0.6911], ["O", 0.3206, 0.9598, 0.6755]]}, "structure_after_r2scan": {"lattice_angstrom": [[9.567, 5.524, 0.0], [-9.567, 5.524, 0.0], [0.0, 0.0, 46.476]], "sites_fractional": [["Ga", 0.0073, 0.4986, 0.6039], ["Ga", 0.1607, 0.8256, 0.6038], ["Ga", 0.0003, 0.9973, 0.6033], ["Ga", 0.1695, 0.337, 0.6063], ["Ga", 0.3319, 0.6783, 0.6029], ["Ga", 0.3314, 0.1636, 0.6048], ["Ga", 0.5, 0.5033, 0.6032], ["Ga", 0.6655, 0.8317, 0.6036], ["Ga", 0.4996, 0.9942, 0.6065], ["Ga", 0.6661, 0.3305, 0.5968], ["Ga", 0.8312, 0.6677, 0.6019], ["Ga", 0.8364, 0.1669, 0.6029], ["N", 0.1626, 0.6648, 0.5879], ["N", 0.3334, 0.9989, 0.5925], ["N", 0.1694, 0.1686, 0.591], ["N", 0.3328, 0.5072, 0.5911], ["N", 0.5041, 0.8374, 0.5888], ["N", 0.4973, 0.3302, 0.59], ["N", 0.6635, 0.6654, 0.589], ["N", 0.8333, 0.9985, 0.5902], ["N", 0.6666, 0.1643, 0.5891], ["N", 0.836, 0.4984, 0.591], ["N", 0.9991, 0.8324, 0.5876], ["N", 0.0036, 0.3308, 0.5897], ["Ga", 0.1663, 0.6669, 0.5472], ["Ga", 0.3335, 0.9995, 0.5491], ["Ga", 0.1667, 0.167, 0.5486], ["Ga", 0.3322, 0.5013, 0.5487], ["Ga", 0.5007, 0.8341, 0.5477], ["Ga", 0.4978, 0.3327, 0.5473], ["Ga", 0.6661, 0.6672, 0.5476], ["Ga", 0.8333, 0.9992, 0.5482], ["Ga", 0.6665, 0.1641, 0.5473], ["Ga", 0.8361, 0.5018, 0.5476], ["Ga", 0.0006, 0.8339, 0.5472], ["Ga", 0.0013, 0.333, 0.5481], ["N", 0.0, 0.5, 0.534], ["N", 0.1667, 0.8333, 0.534], ["N", 0.0, 0.0, 0.534], ["N", 0.1667, 0.3333, 0.534], ["N", 0.3333, 0.6667, 0.534], ["N", 0.3333, 0.1667, 0.534], ["N", 0.5, 0.5, 0.534], ["N", 0.6667, 0.8333, 0.534], ["N", 0.5, 0.0, 0.534], ["N", 0.6667, 0.3333, 0.534], ["N", 0.8333, 0.6667, 0.534], ["N", 0.8333, 0.1667, 0.534], ["Ga", 0.0, 0.5, 0.4919], ["Ga", 0.1667, 0.8333, 0.4919], ["Ga", 0.0, 0.0, 0.4919], ["Ga", 0.1667, 0.3333, 0.4919], ["Ga", 0.3333, 0.6667, 0.4919], ["Ga", 0.3333, 0.1667, 0.4919], ["Ga", 0.5, 0.5, 0.4919], ["Ga", 0.6667, 0.8333, 0.4919], ["Ga", 0.5, 0.0, 0.4919], ["Ga", 0.6667, 0.3333, 0.4919], ["Ga", 0.8333, 0.6667, 0.4919], ["Ga", 0.8333, 0.1667, 0.4919], ["N", 0.1667, 0.6667, 0.4782], ["N", 0.3333, 1.0, 0.4782], ["N", 0.1667, 0.1667, 0.4782], ["N", 0.3333, 0.5, 0.4782], ["N", 0.5, 0.8333, 0.4782], ["N", 0.5, 0.3333, 0.4782], ["N", 0.6667, 0.6667, 0.4782], ["N", 0.8333, 1.0, 0.4782], ["N", 0.6667, 0.1667, 0.4782], ["N", 0.8333, 0.5, 0.4782], ["N", 0.0, 0.8333, 0.4782], ["N", 1.0, 0.3333, 0.4782], ["Ga", 0.1667, 0.6667, 0.4361], ["Ga", 0.3333, 1.0, 0.4361], ["Ga", 0.1667, 0.1667, 0.4361], ["Ga", 0.3333, 0.5, 0.4361], ["Ga", 0.5, 0.8333, 0.4361], ["Ga", 0.5, 0.3333, 0.4361], ["Ga", 0.6667, 0.6667, 0.4361], ["Ga", 0.8333, 1.0, 0.4361], ["Ga", 0.6667, 0.1667, 0.4361], ["Ga", 0.8333, 0.5, 0.4361], ["Ga", 0.0, 0.8333, 0.4361], ["Ga", 1.0, 0.3333, 0.4361], ["N", 0.0, 0.5, 0.4223], ["N", 0.1667, 0.8333, 0.4223], ["N", 0.0, 0.0, 0.4223], ["N", 0.1667, 0.3333, 0.4223], ["N", 0.3333, 0.6667, 0.4223], ["N", 0.3333, 0.1667, 0.4223], ["N", 0.5, 0.5, 0.4223], ["N", 0.6667, 0.8333, 0.4223], ["N", 0.5, 0.0, 0.4223], ["N", 0.6667, 0.3333, 0.4223], ["N", 0.8333, 0.6667, 0.4223], ["N", 0.8333, 0.1667, 0.4223], ["Ga", 0.0, 0.5, 0.3802], ["Ga", 0.1667, 0.8333, 0.3802], ["Ga", 0.0, 0.0, 0.3802], ["Ga", 0.1667, 0.3333, 0.3802], ["Ga", 0.3333, 0.6667, 0.3802], ["Ga", 0.3333, 0.1667, 0.3802], ["Ga", 0.5, 0.5, 0.3802], ["Ga", 0.6667, 0.8333, 0.3802], ["Ga", 0.5, 0.0, 0.3802], ["Ga", 0.6667, 0.3333, 0.3802], ["Ga", 0.8333, 0.6667, 0.3802], ["Ga", 0.8333, 0.1667, 0.3802], ["N", 0.1667, 0.6667, 0.3664], ["N", 0.3333, 1.0, 0.3664], ["N", 0.1667, 0.1667, 0.3664], ["N", 0.3333, 0.5, 0.3664], ["N", 0.5, 0.8333, 0.3664], ["N", 0.5, 0.3333, 0.3664], ["N", 0.6667, 0.6667, 0.3664], ["N", 0.8333, 1.0, 0.3664], ["N", 0.6667, 0.1667, 0.3664], ["N", 0.8333, 0.5, 0.3664], ["N", 0.0, 0.8333, 0.3664], ["N", 1.0, 0.3333, 0.3664], ["H", 0.3333, 1.0, 0.3445], ["H", 0.1667, 0.1667, 0.3445], ["H", 0.3333, 0.5, 0.3445], ["H", 0.5, 0.8333, 0.3445], ["H", 0.6667, 0.6667, 0.3445], ["H", 0.6667, 0.1667, 0.3445], ["H", 0.8333, 0.5, 0.3445], ["H", 0.0, 0.8333, 0.3445], ["H", 1.0, 0.3333, 0.3445], ["Ga", 0.994, 0.507, 0.0001], ["Ga", 0.1676, 0.8352, 0.0023], ["Ga", 0.9873, 0.9864, 0.0001], ["Ga", 0.1721, 0.3368, 0.9996], ["Ga", 0.3279, 0.6641, 0.0003], ["Ga", 0.3349, 0.1678, 0.0016], ["Ga", 0.5058, 0.5016, 0.9989], ["Ga", 0.6678, 0.8367, 0.9988], ["Ga", 0.5006, 0.0007, 0.0003], ["Ga", 0.6673, 0.3355, 0.9999], ["Ga", 0.8432, 0.6742, 0.9994], ["Ga", 0.8323, 0.1688, 0.0019], ["N", 0.1631, 0.6667, 0.0147], ["N", 0.3354, 0.9994, 0.0146], ["N", 0.16, 0.161, 0.0119], ["N", 0.3394, 0.5033, 0.0139], ["N", 0.4972, 0.8306, 0.0132], ["N", 0.5012, 0.3344, 0.0141], ["N", 0.6723, 0.6725, 0.0126], ["N", 0.8323, 0.0037, 0.014], ["N", 0.6665, 0.1678, 0.0144], ["N", 0.8286, 0.4997, 0.0154], ["N", 0.0054, 0.837, 0.0161], ["N", 0.0019, 0.3368, 0.0126], ["Ga", 0.166, 0.6664, 0.0563], ["Ga", 0.334, 0.9997, 0.0563], ["Ga", 0.165, 0.1654, 0.0551], ["Ga", 0.3352, 0.5011, 0.0556], ["Ga", 0.4996, 0.8327, 0.0553], ["Ga", 0.5011, 0.3343, 0.0558], ["Ga", 0.6677, 0.6675, 0.055], ["Ga", 0.833, 0.0002, 0.0561], ["Ga", 0.6663, 0.1672, 0.0561], ["Ga", 0.8326, 0.5, 0.0562], ["Ga", 0.0003, 0.8334, 0.0569], ["Ga", 0.0006, 0.3341, 0.0554], ["N", 0.0, 0.5, 0.0697], ["N", 0.1667, 0.8333, 0.0697], ["N", 0.0, 0.0, 0.0697], ["N", 0.1667, 0.3333, 0.0697], ["N", 0.3333, 0.6667, 0.0697], ["N", 0.3333, 0.1667, 0.0697], ["N", 0.5, 0.5, 0.0697], ["N", 0.6667, 0.8333, 0.0697], ["N", 0.5, 0.0, 0.0697], ["N", 0.6667, 0.3333, 0.0697], ["N", 0.8333, 0.6667, 0.0697], ["N", 0.8333, 0.1667, 0.0697], ["Ga", 0.0, 0.5, 0.1118], ["Ga", 0.1667, 0.8333, 0.1118], ["Ga", 0.0, 0.0, 0.1118], ["Ga", 0.1667, 0.3333, 0.1118], ["Ga", 0.3333, 0.6667, 0.1118], ["Ga", 0.3333, 0.1667, 0.1118], ["Ga", 0.5, 0.5, 0.1118], ["Ga", 0.6667, 0.8333, 0.1118], ["Ga", 0.5, 0.0, 0.1118], ["Ga", 0.6667, 0.3333, 0.1118], ["Ga", 0.8333, 0.6667, 0.1118], ["Ga", 0.8333, 0.1667, 0.1118], ["N", 0.1667, 0.6667, 0.1255], ["N", 0.3333, 1.0, 0.1255], ["N", 0.1667, 0.1667, 0.1255], ["N", 0.3333, 0.5, 0.1255], ["N", 0.5, 0.8333, 0.1255], ["N", 0.5, 0.3333, 0.1255], ["N", 0.6667, 0.6667, 0.1255], ["N", 0.8333, 1.0, 0.1255], ["N", 0.6667, 0.1667, 0.1255], ["N", 0.8333, 0.5, 0.1255], ["N", 0.0, 0.8333, 0.1255], ["N", 1.0, 0.3333, 0.1255], ["Ga", 0.1667, 0.6667, 0.1676], ["Ga", 0.3333, 1.0, 0.1676], ["Ga", 0.1667, 0.1667, 0.1676], ["Ga", 0.3333, 0.5, 0.1676], ["Ga", 0.5, 0.8333, 0.1676], ["Ga", 0.5, 0.3333, 0.1676], ["Ga", 0.6667, 0.6667, 0.1676], ["Ga", 0.8333, 1.0, 0.1676], ["Ga", 0.6667, 0.1667, 0.1676], ["Ga", 0.8333, 0.5, 0.1676], ["Ga", 0.0, 0.8333, 0.1676], ["Ga", 1.0, 0.3333, 0.1676], ["N", 0.0, 0.5, 0.1814], ["N", 0.1667, 0.8333, 0.1814], ["N", 0.0, 0.0, 0.1814], ["N", 0.1667, 0.3333, 0.1814], ["N", 0.3333, 0.6667, 0.1814], ["N", 0.3333, 0.1667, 0.1814], ["N", 0.5, 0.5, 0.1814], ["N", 0.6667, 0.8333, 0.1814], ["N", 0.5, 0.0, 0.1814], ["N", 0.6667, 0.3333, 0.1814], ["N", 0.8333, 0.6667, 0.1814], ["N", 0.8333, 0.1667, 0.1814], ["Ga", 0.0, 0.5, 0.2235], ["Ga", 0.1667, 0.8333, 0.2235], ["Ga", 0.0, 0.0, 0.2235], ["Ga", 0.1667, 0.3333, 0.2235], ["Ga", 0.3333, 0.6667, 0.2235], ["Ga", 0.3333, 0.1667, 0.2235], ["Ga", 0.5, 0.5, 0.2235], ["Ga", 0.6667, 0.8333, 0.2235], ["Ga", 0.5, 0.0, 0.2235], ["Ga", 0.6667, 0.3333, 0.2235], ["Ga", 0.8333, 0.6667, 0.2235], ["Ga", 0.8333, 0.1667, 0.2235], ["N", 0.1667, 0.6667, 0.2373], ["N", 0.3333, 1.0, 0.2373], ["N", 0.1667, 0.1667, 0.2373], ["N", 0.3333, 0.5, 0.2373], ["N", 0.5, 0.8333, 0.2373], ["N", 0.5, 0.3333, 0.2373], ["N", 0.6667, 0.6667, 0.2373], ["N", 0.8333, 1.0, 0.2373], ["N", 0.6667, 0.1667, 0.2373], ["N", 0.8333, 0.5, 0.2373], ["N", 0.0, 0.8333, 0.2373], ["N", 1.0, 0.3333, 0.2373], ["H", 0.3333, 1.0, 0.2592], ["H", 0.1667, 0.1667, 0.2592], ["H", 0.3333, 0.5, 0.2592], ["H", 0.5, 0.8333, 0.2592], ["H", 0.6667, 0.6667, 0.2592], ["H", 0.6667, 0.1667, 0.2592], ["H", 0.8333, 0.5, 0.2592], ["H", 0.0, 0.8333, 0.2592], ["H", 1.0, 0.3333, 0.2592], ["O", 0.0373, 0.3695, 0.812], ["Si", 0.6571, 0.7496, 0.7305], ["Si", 0.7025, 0.1343, 0.661], ["O", 0.4908, 0.4708, 0.6414], ["Si", 0.3108, 0.8038, 0.6677], ["Si", 0.8388, 0.3263, 0.9465], ["O", 0.5159, 0.6701, 0.7487], ["O", 0.0126, 0.5693, 0.7879], ["O", 0.2455, 0.5928, 0.7875], ["Be", 0.1067, 0.1162, 0.7959], ["Si", 0.0728, 0.155, 0.8504], ["O", 0.0078, 0.9048, 0.7371], ["O", 0.8827, 0.8561, 0.9685], ["O", 0.3345, 0.7885, 0.6339], ["O", 0.7885, 0.1643, 0.8704], ["O", 0.048, 0.3994, 0.7542], ["O", 0.4421, 0.2812, 0.7917], ["O", 0.8229, 0.6896, 0.6401], ["O", 0.6766, 0.7025, 0.9248], ["Si", 0.2394, 0.3886, 0.9287], ["Si", 0.277, 0.0343, 0.9424], ["O", 0.7788, 0.7545, 0.83], ["Si", 0.4122, 0.6505, 0.7757], ["Si", 0.3273, 0.096, 0.6814], ["O", 0.5204, 0.0544, 0.8714], ["O", 0.9678, 0.7619, 0.7768], ["O", 0.5591, 0.0606, 0.6437], ["O", 0.3899, 0.028, 0.7704], ["Si", 0.8252, 0.3229, 0.8779], ["O", 0.9679, 0.9762, 0.7931], ["Si", 0.223, 0.8923, 0.8333], ["O", 0.0403, 0.4112, 0.6965], ["O", 0.6215, 0.547, 0.7935], ["O", 0.3653, 0.032, 0.9155], ["Si", 0.8496, 0.9143, 0.8181], ["O", 0.4679, 0.7185, 0.8119], ["Si", 0.8104, 0.0411, 0.7136], ["O", 0.1135, 0.2426, 0.9167], ["O", 0.6728, 0.8865, 0.9604], ["O", 0.0009, 0.4425, 0.9585], ["Si", 0.593, 0.8304, 0.6743], ["O", 0.3487, 0.1924, 0.651], ["O", 0.4992, 0.3984, 0.7429], ["O", 0.5665, 0.503, 0.9623], ["Be", 0.0456, 0.9347, 0.7694], ["O", 0.9363, 0.7704, 0.9225], ["O", 0.4294, 0.2296, 0.8752], ["Si", 0.0853, 0.4264, 0.8455], ["O", 0.1857, 0.492, 0.9165], ["O", 0.1908, 0.0893, 0.772], ["O", 0.1781, 0.6746, 0.6831], ["O", 0.0612, 0.7814, 0.8282], ["O", 0.0709, 0.4935, 0.6399], ["O", 0.9689, 0.8171, 0.6866], ["O", 0.8936, 0.977, 0.9167], ["Si", 0.774, 0.4138, 0.6944], ["Si", 0.415, 0.9148, 0.7869], ["O", 0.2709, 0.6528, 0.9628], ["Si", 0.0593, 0.0825, 0.9096], ["O", 0.2893, 0.0432, 0.8185], ["O", 0.2208, 0.5768, 0.8447], ["O", 0.6427, 0.9916, 0.912], ["O", 0.7144, 0.2571, 0.6813], ["Be", 0.8974, 0.7523, 0.7471], ["Si", 0.5787, 0.3797, 0.8752], ["O", 0.0009, 0.9681, 0.6416], ["O", 0.1081, 0.0811, 0.8769], ["O", 0.6506, 0.4488, 0.6966], ["Si", 0.035, 0.7427, 0.9431], ["Si", 0.082, 0.4738, 0.785], ["O", 0.6147, 0.8963, 0.8558], ["O", 0.1864, 0.0714, 0.6966], ["O", 0.9012, 0.5232, 0.6746], ["Si", 0.3346, 0.1194, 0.7875], ["O", 0.7519, 0.6845, 0.7383], ["Si", 0.354, 0.3529, 0.6571], ["O", 0.4429, 0.8041, 0.6835], ["Si", 0.6968, 0.5849, 0.8245], ["Si", 0.8318, 0.8279, 0.9344], ["O", 0.211, 0.3316, 0.6444], ["Si", 0.588, 0.8812, 0.8214], ["Si", 0.9507, 0.3572, 0.7259], ["O", 0.6984, 0.0092, 0.6852], ["O", 0.8038, 0.164, 0.9568], ["Si", 0.148, 0.5691, 0.9405], ["O", 0.449, 0.1948, 0.7039], ["O", 0.7269, 0.3512, 0.9623], ["O", 0.5922, 0.4913, 0.8503], ["O", 0.2576, 0.9326, 0.8665], ["O", 0.4184, 0.8052, 0.7656], ["O", 0.1662, 0.1951, 0.8222], ["O", 0.6146, 0.4529, 0.9065], ["Si", 0.4849, 0.4301, 0.7764], ["O", 0.9412, 0.0402, 0.6996], ["O", 0.1816, 0.8767, 0.9592], ["Si", 0.0507, 0.5263, 0.6724], ["O", 0.0977, 0.665, 0.9242], ["O", 0.9611, 0.4376, 0.8615], ["O", 0.8414, 0.4159, 0.7261], ["O", 0.2965, 0.8191, 0.8138], ["O", 0.5465, 0.9925, 0.8086], ["O", 0.6314, 0.827, 0.6421], ["Si", 0.644, 0.0235, 0.878], ["Si", 0.6519, 0.007, 0.9465], ["O", 0.8441, 0.3393, 0.9126], ["O", 0.8256, 0.557, 0.8203], ["O", 0.6332, 0.7425, 0.6958], ["O", 0.1435, 0.0391, 0.931], ["O", 0.4012, 0.4671, 0.9182], ["O", 0.3741, 0.482, 0.7806], ["O", 0.6985, 0.3432, 0.868], ["O", 0.3658, 0.1582, 0.9637], ["O", 0.0977, 0.7918, 0.6408], ["O", 0.5238, 0.0128, 0.961], ["O", 0.9573, 0.6515, 0.9711], ["O", 0.2316, 0.3682, 0.9628], ["Be", 0.2981, 0.6662, 0.8197], ["O", 0.838, 0.1821, 0.642], ["Si", 0.0281, 0.9601, 0.7042], ["Si", 0.3901, 0.0679, 0.8817], ["Si", 0.4948, 0.3585, 0.7098], ["O", 0.7298, 0.9192, 0.7367], ["O", 0.9132, 0.0292, 0.8432], ["O", 0.0892, 0.2998, 0.862], ["Si", 0.9697, 0.8136, 0.6517], ["Si", 0.9658, 0.6666, 0.8037], ["O", 0.722, 0.917, 0.8025], ["Si", 0.5642, 0.5332, 0.9287], ["O", 0.8548, 0.189, 0.727], ["O", 0.381, 0.3801, 0.6915], ["O", 0.3217, 0.9522, 0.6755]]}, "definitions": "The barrier for holes is the channel's valence edge less the insulator's, and that for electrons is the insulator's conduction edge less the channel's. By our own rule, the glass's valence edge passes over one filled level for every 20 anions, which in oxides usually puts it 0.2 to 0.7 eV under the highest, and with nitrogen can put it further. Its conduction edge passes over up to as many empty levels that are spread over fewer than ten atoms.", "notes_on_the_results": {"known_limit": "Against 12 measured cases on GaN and SiC, ten of this method's conduction edges were within about 0.8 eV, as often high as low. MgO's was about 3 eV too low, and that of an oxide of Al and Ti 1.5 eV too high. So a change in the barrier for electrons between insulators was no better than predicting none. "}, "run_times": ["r²SCAN and HSE06 on the channel's crystal (4 atoms): 11 s on 16 vCPUs (Intel Xeon).", "melt, quench and vibrations of the glass with PET-MAD, 6 runs (116 atoms): 2,391 to 2,605 s each on 4 vCPUs (AMD EPYC).", "r²SCAN relaxation of the glass in the DFT code, 6 runs (116 atoms): 122 to 390 s each on 16 vCPUs (AMD EPYC, Intel Xeon).", "levels of the glass in the DFT code, once with HSE06 and twice with dielectric-dependent PBE0, 6 runs (116 atoms): 245 to 318 s each on 16 vCPUs (AMD EPYC, Intel Xeon).", "melt and quench of the insulator on the channel with PET-MAD, 10 runs (299 atoms): 760 to 2,266 s each on 16 vCPUs (AMD EPYC, Intel Xeon).", "r²SCAN relaxation of the stack in the DFT code, 10 runs (389 atoms): 322 to 597 s each on 16 vCPUs (AMD EPYC, Intel Xeon)."]}